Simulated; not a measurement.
{"formula": "C14H13ClN2PdS", "space_group": "P-1", "property": "electric field gradients and quadrupole couplings", "method": {"name": "r²SCAN+rVV10", "program": "dft", "known_error": "In our tests on 74 crystals, 83 quadrupole couplings of various elements lay typically 10% from the measured ones, and within 25% four times in five, though small ones can be far off."}, "notes": ["The gradients are for atoms at rest. Vzz is the tensor's principal value of largest size. A coupling is the size of eQVzz/h, for the isotope's tabulated quadrupole moment Q (Stone, IAEA, INDC(NDS)-0833, 2021). A site's number counts its element's sites in the structure's order.", "Our tests had no ²H, and no ¹⁴N in a molecule. Where water or a CH₃, NH₃ or NH₄ group turns, a measured coupling is an average, and can be far smaller."], "caution": "Some of these results are doubtful; see the notes after them.", "structure": {"cell": {"a": 7.122, "b": 8.714, "c": 11.142, "alpha": 104.97, "beta": 94.36, "gamma": 98.05}, "sites": [["N", "2i", 0.2215, 0.0818, 0.0221], ["N", "2i", 0.2614, 0.9399, 0.9858], ["H", "2i", 0.0525, 0.1588, 0.5651], ["H", "2i", 0.1144, 0.4359, 0.3768], ["H", "2i", 0.0631, 0.4679, 0.8667], ["H", "2i", 0.0966, 0.3653, 0.5704], ["H", "2i", 0.1485, 0.3618, 0.151], ["H", "2i", 0.2236, 0.9699, 0.3972], ["H", "2i", 0.2888, 0.2615, 0.5911], ["H", "2i", 0.2129, 0.3727, 0.9513], ["H", "2i", 0.2458, 0.3678, 0.7942], ["H", "2i", 0.2408, 0.0875, 0.8024], ["H", "2i", 0.2962, 0.9693, 0.5832], ["H", "2i", 0.3742, 0.6948, 0.5177], ["H", "2i", 0.4175, 0.5426, 0.6762], ["Pd", "2i", 0.2889, 0.8113, 0.1071], ["C", "2i", 0.1483, 0.2512, 0.539], ["C", "2i", 0.142, 0.3166, 0.3314], ["C", "2i", 0.1627, 0.2069, 0.4015], ["C", "2i", 0.1588, 0.2752, 0.2046], ["C", "2i", 0.2028, 0.0538, 0.3424], ["C", "2i", 0.1975, 0.1222, 0.1467], ["C", "2i", 0.2203, 0.0087, 0.2164], ["C", "2i", 0.2055, 0.4392, 0.881], ["C", "2i", 0.2777, 0.9682, 0.773], ["C", "2i", 0.2931, 0.8799, 0.8607], ["C", "2i", 0.306, 0.9001, 0.6506], ["C", "2i", 0.3424, 0.7255, 0.8248], ["C", "2i", 0.3512, 0.7456, 0.614], ["C", "2i", 0.3724, 0.6594, 0.7016], ["S", "2i", 0.383, 0.62, 0.9389], ["Cl", "2i", 0.3317, 0.6842, 0.2635]], "relaxed_in": "r²SCAN+rVV10", "starting_structure": "a measured one from the Crystallography Open Database"}, "values": {"sites": {"N1": {"Vzz_1e21_V_per_m2": -11.0, "asymmetry": 0.12, "isotope": "14N", "quadrupole_coupling_size_MHz": 5.42, "highest_NQR_line_MHz": 4.23}, "N2": {"Vzz_1e21_V_per_m2": -3.8, "asymmetry": 0.65, "isotope": "14N", "quadrupole_coupling_size_MHz": 1.88, "highest_NQR_line_MHz": 1.71}, "H1": {"Vzz_1e21_V_per_m2": 2.78, "asymmetry": 0.03, "isotope": "2H", "quadrupole_coupling_size_MHz": 0.192, "highest_NQR_line_MHz": 0.145}, "H2": {"Vzz_1e21_V_per_m2": 2.9, "asymmetry": 0.07, "isotope": "2H", "quadrupole_coupling_size_MHz": 0.2, "highest_NQR_line_MHz": 0.154}, "H3": {"Vzz_1e21_V_per_m2": 2.8, "asymmetry": 0.03, "isotope": "2H", "quadrupole_coupling_size_MHz": 0.194, "highest_NQR_line_MHz": 0.147}, "H4": {"Vzz_1e21_V_per_m2": 2.82, "asymmetry": 0.04, "isotope": "2H", "quadrupole_coupling_size_MHz": 0.195, "highest_NQR_line_MHz": 0.148}, "H5": {"Vzz_1e21_V_per_m2": 2.91, "asymmetry": 0.06, "isotope": "2H", "quadrupole_coupling_size_MHz": 0.201, "highest_NQR_line_MHz": 0.153}, "H6": {"Vzz_1e21_V_per_m2": 2.88, "asymmetry": 0.05, "isotope": "2H", "quadrupole_coupling_size_MHz": 0.199, "highest_NQR_line_MHz": 0.152}, "H7": {"Vzz_1e21_V_per_m2": 2.67, "asymmetry": 0.03, "isotope": "2H", "quadrupole_coupling_size_MHz": 0.184, "highest_NQR_line_MHz": 0.139}, "H8": {"Vzz_1e21_V_per_m2": 2.76, "asymmetry": 0.03, "isotope": "2H", "quadrupole_coupling_size_MHz": 0.191, "highest_NQR_line_MHz": 0.145}, "H9": {"Vzz_1e21_V_per_m2": 2.8, "asymmetry": 0.04, "isotope": "2H", "quadrupole_coupling_size_MHz": 0.194, "highest_NQR_line_MHz": 0.147}, "H10": {"Vzz_1e21_V_per_m2": 2.9, "asymmetry": 0.05, "isotope": "2H", "quadrupole_coupling_size_MHz": 0.201, "highest_NQR_line_MHz": 0.153}, "H11": {"Vzz_1e21_V_per_m2": 2.93, "asymmetry": 0.06, "isotope": "2H", "quadrupole_coupling_size_MHz": 0.202, "highest_NQR_line_MHz": 0.155}, "H12": {"Vzz_1e21_V_per_m2": 2.82, "asymmetry": 0.05, "isotope": "2H", "quadrupole_coupling_size_MHz": 0.195, "highest_NQR_line_MHz": 0.149}, "H13": {"Vzz_1e21_V_per_m2": 2.84, "asymmetry": 0.07, "isotope": "2H", "quadrupole_coupling_size_MHz": 0.196, "highest_NQR_line_MHz": 0.15}, "Pd": {"Vzz_1e21_V_per_m2": null}, "C1": {"Vzz_1e21_V_per_m2": 0.57, "asymmetry": 0.44}, "C2": {"Vzz_1e21_V_per_m2": 2.38, "asymmetry": 0.17}, "C3": {"Vzz_1e21_V_per_m2": 3.53, "asymmetry": 0.25}, "C4": {"Vzz_1e21_V_per_m2": 3.3, "asymmetry": 0.2}, "C5": {"Vzz_1e21_V_per_m2": 2.5, "asymmetry": 0.25}, "C6": {"Vzz_1e21_V_per_m2": -2.23, "asymmetry": 0.22}, "C7": {"Vzz_1e21_V_per_m2": 3.53, "asymmetry": 0.45}, "C8": {"Vzz_1e21_V_per_m2": 3.12, "asymmetry": 0.04}, "C9": {"Vzz_1e21_V_per_m2": 2.91, "asymmetry": 0.32}, "C10": {"Vzz_1e21_V_per_m2": -2.45, "asymmetry": 0.07}, "C11": {"Vzz_1e21_V_per_m2": 3.06, "asymmetry": 0.08}, "C12": {"Vzz_1e21_V_per_m2": -2.42, "asymmetry": 0.28}, "C13": {"Vzz_1e21_V_per_m2": 3.26, "asymmetry": 0.04}, "C14": {"Vzz_1e21_V_per_m2": 2.84, "asymmetry": 0.2}, "S": {"Vzz_1e21_V_per_m2": -21.3, "asymmetry": 0.69, "isotope": "33S", "quadrupole_coupling_size_MHz": 35.7, "highest_NQR_line_MHz": 19.2}, "Cl": {"Vzz_1e21_V_per_m2": 15.2, "asymmetry": 0.36, "Vzz_axis": "towards a neighbouring Pd", "isotope": "35Cl", "quadrupole_coupling_size_MHz": 30.1, "highest_NQR_line_MHz": 15.4}}}, "ground_state": {"method": "r²SCAN+rVV10", "program": "dft", "energy_above_hull_meV_per_atom": 259, "magnetic_order": "none"}, "notes_on_the_results": {"notes": ["In 10²¹ V/m², Vzz comes out as −4.99 (asymmetry 0.85) at Pd. That isn't given as a value, since it's what is left of large parts that cancel, on which our codes have disagreed.", "By Löwdin's projections, Cl's p orbital along the axis of Vzz holds 1.69 electrons, and the two across it 1.95 each on average. These counts move charge from anions to cations, so they compare only between sites with like neighbours, and to about 0.03 electron. In our tests such counts followed large changes of a gradient, but not always those of about 10%.", "Where the asymmetry is near 1, Vzz's sign and axis say little.", "The remaining notes are on the crystal's structure and ground state.", "In our tests on crystals of molecules, so narrow a gap in r²SCAN+rVV10 was typically 25 to 40% narrower than HSE06's."]}, "run_times": {"this_property": ["r²SCAN+rVV10 single point with electric field gradients (64 atoms, 72 k-points): 48 s on 16 vCPUs (Intel Xeon).", "r²SCAN+rVV10 single point (64 atoms, 72 k-points): 50 s on 16 vCPUs (AMD EPYC).", "Together these used 26 vCPU-minutes."]}}